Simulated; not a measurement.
{"formula": "C16H6S6", "space_group": "P2_1/c", "property": "electric field gradients and quadrupole couplings", "method": {"name": "r²SCAN+rVV10", "program": "dft", "known_error": "In our tests on 74 crystals, 83 quadrupole couplings of various elements lay typically 10% from the measured ones, and within 25% four times in five, though small ones can be far off."}, "notes": ["The gradients are for atoms at rest. Vzz is the tensor's principal value of largest size. A coupling is the size of eQVzz/h, for the isotope's tabulated quadrupole moment Q (Stone, IAEA, INDC(NDS)-0833, 2021). A site's number counts its element's sites in the structure's order.", "Our tests had no ²H. Where water or a CH₃, NH₃ or NH₄ group turns, a measured coupling is an average, and can be far smaller.", "The remaining notes are on the crystal's structure and ground state.", "In a crystal of molecules, the gap in r²SCAN+rVV10 was typically 35 to 45% narrower than by G₀W₀ in our tests."], "caution": "Some of these results are doubtful; see the notes after them.", "values": {"sites": {"C1": {"Vzz_1e21_V_per_m2": 1.35, "asymmetry": 0.42}, "C2": {"Vzz_1e21_V_per_m2": -1.55, "asymmetry": 0.84}, "C3": {"Vzz_1e21_V_per_m2": -1.85, "asymmetry": 0.66}, "C4": {"Vzz_1e21_V_per_m2": -1.71, "asymmetry": 0.69}, "C5": {"Vzz_1e21_V_per_m2": -1.31, "asymmetry": 0.94}, "C6": {"Vzz_1e21_V_per_m2": 1.71, "asymmetry": 0.44}, "C7": {"Vzz_1e21_V_per_m2": -1.29, "asymmetry": 0.81}, "C8": {"Vzz_1e21_V_per_m2": -1.98, "asymmetry": 0.56}, "H1": {"Vzz_1e21_V_per_m2": 2.97, "asymmetry": 0.11, "isotope": "2H", "quadrupole_coupling_size_MHz": 0.205, "highest_NQR_line_MHz": 0.159}, "H2": {"Vzz_1e21_V_per_m2": 2.91, "asymmetry": 0.06, "isotope": "2H", "quadrupole_coupling_size_MHz": 0.201, "highest_NQR_line_MHz": 0.154}, "H3": {"Vzz_1e21_V_per_m2": 2.99, "asymmetry": 0.09, "isotope": "2H", "quadrupole_coupling_size_MHz": 0.206, "highest_NQR_line_MHz": 0.159}, "S1": {"Vzz_1e21_V_per_m2": 18.8, "asymmetry": 0.93, "Vzz_axis": "at 44° to its shortest bond (to C)", "isotope": "33S", "quadrupole_coupling_size_MHz": 31.5, "highest_NQR_line_MHz": 17.9}, "S2": {"Vzz_1e21_V_per_m2": 17.5, "asymmetry": 0.7, "Vzz_axis": "at 41° to its shortest bond (to C)", "isotope": "33S", "quadrupole_coupling_size_MHz": 29.4, "highest_NQR_line_MHz": 15.9}, "S3": {"Vzz_1e21_V_per_m2": 17.7, "asymmetry": 0.7, "Vzz_axis": "at 41° to its shortest bond (to C)", "isotope": "33S", "quadrupole_coupling_size_MHz": 29.8, "highest_NQR_line_MHz": 16.1}}}, "structure": {"cell": {"a": 11.614, "b": 3.864, "c": 17.109, "beta": 112.64}, "sites": [["C", "4e", 0.063, 0.0469, 0.0054], ["C", "4e", 0.118, -0.0039, 0.9448], ["C", "4e", 0.1483, 0.2016, 0.0769], ["C", "4e", 0.206, 0.5917, 0.3357], ["C", "4e", 0.2409, 0.1114, 0.9713], ["C", "4e", 0.2536, 0.6447, 0.272], ["C", "4e", 0.2914, 0.0612, 0.9091], ["C", "4e", 0.3738, 0.5277, 0.2975], ["H", "4e", 0.1351, 0.2214, 0.6335], ["H", "4e", 0.2039, 0.7687, 0.2116], ["H", "4e", 0.4345, 0.5395, 0.2631], ["S", "4e", 0.064, 0.6756, 0.3433], ["S", "4e", 0.2907, 0.2189, 0.5719], ["S", "4e", 0.4301, 0.1419, 0.8986]], "relaxed_in": "r²SCAN+rVV10", "starting_structure": "a measured one from the Crystallography Open Database"}, "ground_state": {"method": "r²SCAN+rVV10", "program": "dft", "energy_above_hull_meV_per_atom": 234, "magnetic_order": "none"}, "notes_on_the_results": {"notes": ["By Löwdin's projections, S1's p orbital along the axis of Vzz holds 0.96 electrons, and the two across it 1.52 each on average; S2's p orbital along the axis of Vzz holds 0.95 electrons, and the two across it 1.51 each on average; S3's p orbital along the axis of Vzz holds 0.95 electrons, and the two across it 1.50 each on average. These counts move charge from anions to cations, so they compare only between sites with like neighbours, and to about 0.03 electron. In our tests such counts followed large changes of a gradient, but not always those of about 10%.", "Where the asymmetry is near 1, Vzz's sign and axis say little."]}, "run_times": {"this_property": ["r²SCAN+rVV10 single point with electric field gradients (56 atoms, 60 k-points): 45 s on 16 vCPUs (Intel Xeon).", "r²SCAN+rVV10 single point (56 atoms, 60 k-points): 24 s on 16 vCPUs (Intel Xeon).", "Together these used 18 vCPU-minutes."]}}